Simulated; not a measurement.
{"subject": "A step of wet etching: the Ge–F bond of Ge(OH)₃–F, attacked in water by HCl, with 3 further water molecules", "context": "The molecule can be a dissolved product of etching. The etchant is met in hydrochloric acid and the SC-2 clean. Clusters and etchants are crossed systematically, so this needn't be a workable etch, and one step's rate isn't a film's etch rate.", "cluster_smiles": "[OH][Ge:1]([OH])([OH])[F:2]", "etchant_smiles": "[ClH:3]", "numbered_atoms": "1 is the centre, 2 leaves it, and 3 or an atom like it attacks. Protons on N, O, S and halogens are free to move, so the names are of the starting forms.", "total_charge": 0, "method": {"search": "A learned potential (OrbMol-v2), with a correction for the solvent that we fitted to DFT, searched at random for the complexes, intermediates and saddles, with protons passing directly or by way of the other molecules. It kept only paths on which the named etchant breaks the named bond, though a water may bind the centre too, and which leave the cluster's other bonds whole. So an attack by another of the molecules, on another bond or on a capping group may be faster. Most of that search ran on a quicker network that we taught to copy the potential, which then refined the lowest. All structures are closed shells, so no path by way of radicals, or of the solid's own electrons and holes, was searched.", "structures_and_vibrations": "B3LYP-D4 in PySCF, in a C-PCM continuum of water with SMD's radii (but at least 2 Å for metals), then converged the lowest candidates, followed each saddle downhill to both its ends by relaxations in short steps, and gave the vibrations, by differences of its forces. Its basis is def2-SVP on H to F, and def2-TZVP on heavier atoms without the main groups' f functions, with diffuse functions on N, chalcogens and halogens. Every structure, vibration and energy here is from DFT or beyond. ", "energies": "Final energies are single points by PySCF, in the def2-TZVPD basis with density fitting, in SMD's continuum of water at 25 °C, with SMD18's radii for Br and I and at least 2 Å for each metal. Elements past Kr have def2's scalar-relativistic core potentials, and there is no other relativity, no spin–orbit coupling and no counterpoise correction. The second continuum is C-PCM, with 1.2 times the van der Waals radii (1.32 Å for H, and at least 2.4 Å for metals) and no surface tensions. The values in a vacuum are on the same structures. There most ions with two or more negative charges don't bind their last electrons, which only the basis holds in. CCSD(T) is a composite estimate of its basis limit in a vacuum, with ωB97M-V's solvation energy added: Hartree–Fock in quadruple zeta, MP2's correlation extrapolated from triple and quadruple zeta (both by PySCF), and Psi4's DLPNO-CCSD(T) less its local MP2 in triple zeta, with its normal cut-offs, but for a tight one on pairs and looser ones on triples. The bases are jun-cc-pV(n+d)Z for H, B to F and Al to Cl, cc-pwCVnZ for the d block, and aug-cc-pwCVnZ less its highest diffuse shell for the heavier p block, with core potentials from Cu on. The d block's outer cores and the heavier p block's d shells are correlated, and other cores are frozen. On 14 small reactions of ours, the local approximation was 0.014 eV (0.6% of their mean size) from canonical CCSD(T) on average, and at most 0.04 eV (3%), and bound every complex a little too weakly. ωB97M-V was repeated in def2-QZVPPD, as a check of the basis. Psi4 repeated ωB97M-V as a second code, with PCMSolver's IEF-PCM on the same spheres, in the median of five tilings. It began from PySCF's orbitals in a small basis, and took from PySCF SMD's surface tensions and any core potentials' integrals.", "charges_and_bond_orders": "Charges, Wiberg's bond orders (both in intrinsic atomic orbitals) and frontier levels are ωB97M-V's in SMD. Atoms are numbered by their lines in that point's own structure, and angles are in degrees.", "free_energies": "A free energy adds to each method's energy the zero-point and thermal terms of a rigid rotor and harmonic oscillator, with Grimme's free-rotor entropy for soft modes, at 1 mol/L. Each state is the lowest arrangement that was found for it, with no symmetry number or entropy of conformers, so values are for one bond. Changes of conformer and of hydrogen bonds, the moves of protons away from an intermediate's centre or within the reactants' and products' complexes, and a metal's uptake of water are all taken to be fast.", "barriers_and_rates": "The barrier is the largest rise in free energy along the path, from the separate reactants, their complex, or any intermediate that is reached before that rise's top. B3LYP-D4, with estimated thermal terms, judges which minima off the path are so reached. But where such a minimum seemed deep enough to raise the barrier, and its way in lay within about 30 kJ/mol of that top, ωB97M-V at 25 °C settles it for all methods. Every method's barrier is along the path that is lowest by ωB97M-V, which needn't be its own lowest. Rates are Eyring's, with no tunnelling or recrossing. The continuum is that of pure water at 25 °C at every temperature, which is a rough stand-in for a hot or concentrated bath, and its own entropy is counted in the energy. Bringing molecules together costs a gas's entropy here, so a barrier from the separate reactants probably grows too fast with temperature, by roughly 15 kJ/mol in 100 K, and these rates give no reliable activation energy."}, "known_errors": "These calculations missed their check against measurements, in every method. On 31 measured rates of molecules in water, ωB97M-V's barriers are 13 kJ/mol (17%) off on average, which is over a hundredfold in rate. It orders 49 of 53 clearly different pairs of molecules' rates rightly, but its differences are about as far off as the measured ones are large. Against 19 etch rates of Si, Ge and their compounds, each taken as one site's barrier, it's 27 kJ/mol (30%) off, and orders only 16 of 21 clear pairs rightly, so it doesn't predict selectivities. Its 22 activation energies are 30 kJ/mol (51%) too low on average. No molecule tested an oxidation, fluoride's attack on Si, or any bond of Si or Ge but Si–O, and nothing tested HfO₂, ZrO₂, a low-k film or any III–V compound but AlN. In our own tests, three new searches in place of the one, with an earlier and less thorough way of following them up, moved 102 barriers by 4 kJ/mol (6%) on average, 13 of them by over 10, and by at most 26. Converging and vibrating the structures again in a triple-zeta basis on every atom moved 21 smaller cases' barriers by 1.2 kJ/mol (1.4%) on average, and by at most 4. The forces leave out the grid's response. Adding it, on a finer grid, moved 34 structures' free energies by 0.3 kJ/mol on average (0.4% of a typical barrier), and by at most 3.", "separate_reactants": {"about": "The zero of every level is the cluster alone at 1 mol/L, and the etchant together with its waters at 1 mol/L, each in the continuum. That leaves out the coming together of Cl⁻ and H₃O⁺ from a dilute bath, whose free energy is +22 kJ/mol by ωB97M-V at 1 mol/L, from three waters round each.", "cluster": {"centre": "Ge2", "centre's_charge": 1.87, "centre's_neighbours": [{"atoms": "Ge2–F5", "group": "F, which leaves", "length_ang": 1.766, "bond_order": 0.61, "charge": -0.58, "hydrogen_bonds_accepted": 0}, {"atoms": "Ge2–O1", "group": "OH", "length_ang": 1.754, "bond_order": 0.82, "charge": -0.86, "hydrogen_bonds_accepted": 0, "angle_from_the_leaving_atom": 110}, {"atoms": "Ge2–O3", "group": "OH", "length_ang": 1.759, "bond_order": 0.81, "charge": -0.86, "hydrogen_bonds_accepted": 0, "angle_from_the_leaving_atom": 108}, {"atoms": "Ge2–O4", "group": "OH", "length_ang": 1.763, "bond_order": 0.8, "charge": -0.86, "hydrogen_bonds_accepted": 0, "angle_from_the_leaving_atom": 107}], "highest_filled_eV": -11.936, "lowest_empty_eV": 0.411}, "etchant_with_its_waters": {"molecules": "Cl⁻ + H₃O⁺ + 2 H₂O", "highest_filled_eV": -9.665}}, "mechanism": "associative: the centre takes a new group, and the bond breaks afterwards", "lowest_path_found": [{"point": "the reactants' complex", "molecules": "GeH₃O₃F + Cl⁻ + H₃O⁺ + 2 H₂O", "free_energy_at_25_C_kJ_per_mol": {"ωB97M-V": 15.0, "PBE0-D3(BJ)": 10.1, "r²SCAN-D4": 10.7, "LC-ωPBE-D3(BJ)": 17.4, "CCSD(T)": 14.3, "ωB97M-V in C-PCM": 21.3}, "energy_without_thermal_terms_by_ωB97M-V_kJ_per_mol": -49.5, "centre": "Ge2", "centre's_charge": 1.86, "centre's_neighbours": [{"atoms": "Ge2–F5", "group": "F, which leaves", "length_ang": 1.752, "bond_order": 0.64, "charge": -0.57, "hydrogen_bonds_accepted": 0}, {"atoms": "Ge2–O1", "group": "OH", "length_ang": 1.752, "bond_order": 0.83, "charge": -0.87, "hydrogen_bonds_accepted": 0, "angle_from_the_leaving_atom": 105}, {"atoms": "Ge2–O3", "group": "OH", "length_ang": 1.755, "bond_order": 0.82, "charge": -0.87, "hydrogen_bonds_accepted": 0, "angle_from_the_leaving_atom": 104}, {"atoms": "Ge2–O4", "group": "OH", "length_ang": 1.787, "bond_order": 0.73, "charge": -0.82, "hydrogen_bonds_accepted": 1, "angle_from_the_leaving_atom": 107}]}, {"point": "saddle 1", "what": "Between the two ends of its descents, Ge2–Cl6 forms.", "unstable_mode_per_cm": "32i", "that_mode_mostly_changes": ["Ge2–Cl6"], "free_energy_at_25_C_kJ_per_mol": {"ωB97M-V": 17.6, "PBE0-D3(BJ)": 17.0, "r²SCAN-D4": 16.0, "LC-ωPBE-D3(BJ)": 22.1, "CCSD(T)": 21.6, "ωB97M-V in C-PCM": 15.1}, "energy_without_thermal_terms_by_ωB97M-V_kJ_per_mol": -45.2, "centre": "Ge2", "centre's_charge": 1.82, "centre's_neighbours": [{"atoms": "Ge2–F5", "group": "F, which leaves", "length_ang": 1.76, "bond_order": 0.62, "charge": -0.58, "hydrogen_bonds_accepted": 0}, {"atoms": "Ge2–O1", "group": "OH", "length_ang": 1.762, "bond_order": 0.81, "charge": -0.85, "hydrogen_bonds_accepted": 0, "angle_from_the_leaving_atom": 102}, {"atoms": "Ge2–O3", "group": "OH", "length_ang": 1.771, "bond_order": 0.77, "charge": -0.83, "hydrogen_bonds_accepted": 1, "angle_from_the_leaving_atom": 100}, {"atoms": "Ge2–O4", "group": "OH", "length_ang": 1.782, "bond_order": 0.73, "charge": -0.82, "hydrogen_bonds_accepted": 1, "angle_from_the_leaving_atom": 103}, {"atoms": "Ge2–Cl6", "group": "Cl", "length_ang": 3.111, "bond_order": 0.12, "charge": -0.75, "hydrogen_bonds_accepted": 2, "angle_from_the_leaving_atom": 169}]}, {"point": "intermediate 1", "what": "an adduct", "molecules": "GeH₃O₃ClF⁻ + H₃O⁺ + 2 H₂O", "free_energy_at_25_C_kJ_per_mol": {"ωB97M-V": 5.9, "PBE0-D3(BJ)": 6.6, "r²SCAN-D4": 0.7, "LC-ωPBE-D3(BJ)": 11.1, "CCSD(T)": 14.5, "ωB97M-V in C-PCM": 5.3}, "energy_without_thermal_terms_by_ωB97M-V_kJ_per_mol": -63.3, "centre": "Ge2", "centre's_charge": 1.66, "centre's_neighbours": [{"atoms": "Ge2–F5", "group": "F, which leaves", "length_ang": 1.843, "bond_order": 0.48, "charge": -0.61, "hydrogen_bonds_accepted": 1}, {"atoms": "Ge2–O1", "group": "OH", "length_ang": 1.79, "bond_order": 0.76, "charge": -0.86, "hydrogen_bonds_accepted": 0, "angle_from_the_leaving_atom": 89}, {"atoms": "Ge2–O3", "group": "OH", "length_ang": 1.805, "bond_order": 0.71, "charge": -0.83, "hydrogen_bonds_accepted": 1, "angle_from_the_leaving_atom": 89}, {"atoms": "Ge2–O4", "group": "OH", "length_ang": 1.816, "bond_order": 0.68, "charge": -0.82, "hydrogen_bonds_accepted": 1, "angle_from_the_leaving_atom": 89}, {"atoms": "Ge2–Cl6", "group": "Cl", "length_ang": 2.379, "bond_order": 0.57, "charge": -0.54, "hydrogen_bonds_accepted": 0, "angle_from_the_leaving_atom": 179}]}, {"point": "saddle 2", "what": "Between the two ends of its descents, Ge2–F5 breaks and H17 moves from O8 to F5.", "unstable_mode_per_cm": "159i", "that_mode_mostly_changes": ["Ge2–F5", "F5–H17", "O8–H17"], "free_energy_at_25_C_kJ_per_mol": {"ωB97M-V": 28.6, "PBE0-D3(BJ)": 30.1, "r²SCAN-D4": 26.5, "LC-ωPBE-D3(BJ)": 31.8, "CCSD(T)": 35.6, "ωB97M-V in C-PCM": 29.1}, "energy_without_thermal_terms_by_ωB97M-V_kJ_per_mol": -28.4, "centre": "Ge2", "centre's_charge": 1.61, "centre's_neighbours": [{"atoms": "Ge2–F5", "group": "F, which leaves", "length_ang": 2.328, "bond_order": 0.18, "charge": -0.61, "hydrogen_bonds_accepted": 1}, {"atoms": "Ge2–O1", "group": "OH", "length_ang": 1.77, "bond_order": 0.79, "charge": -0.88, "hydrogen_bonds_accepted": 0, "angle_from_the_leaving_atom": 85}, {"atoms": "Ge2–O3", "group": "OH", "length_ang": 1.778, "bond_order": 0.78, "charge": -0.86, "hydrogen_bonds_accepted": 0, "angle_from_the_leaving_atom": 79}, {"atoms": "Ge2–O4", "group": "OH", "length_ang": 1.793, "bond_order": 0.73, "charge": -0.83, "hydrogen_bonds_accepted": 1, "angle_from_the_leaving_atom": 79}, {"atoms": "Ge2–Cl6", "group": "Cl", "length_ang": 2.213, "bond_order": 0.77, "charge": -0.42, "hydrogen_bonds_accepted": 0, "angle_from_the_leaving_atom": 172}], "other_changing_bonds": [{"atoms": "F5–H17", "length_ang": 1.216, "bond_order": 0.34}, {"atoms": "O8–H17", "length_ang": 1.14, "bond_order": 0.48}]}, {"point": "the products' complex", "molecules": "GeH₃O₃Cl + HF + 3 H₂O", "free_energy_at_25_C_kJ_per_mol": {"ωB97M-V": 12.4, "PBE0-D3(BJ)": 6.9, "r²SCAN-D4": 11.4, "LC-ωPBE-D3(BJ)": 10.5, "CCSD(T)": 9.8, "ωB97M-V in C-PCM": 10.3}, "energy_without_thermal_terms_by_ωB97M-V_kJ_per_mol": -36.5, "centre": "Ge2", "centre's_charge": 1.63, "centre's_neighbours": [{"atoms": "Ge2–F5", "group": "FH, which leaves", "length_ang": 3.723, "bond_order": 0, "charge": -0.6, "hydrogen_bonds_accepted": 1}, {"atoms": "Ge2–O1", "group": "OH", "length_ang": 1.785, "bond_order": 0.74, "charge": -0.83, "hydrogen_bonds_accepted": 1}, {"atoms": "Ge2–O3", "group": "OH", "length_ang": 1.762, "bond_order": 0.81, "charge": -0.88, "hydrogen_bonds_accepted": 0}, {"atoms": "Ge2–O4", "group": "OH", "length_ang": 1.758, "bond_order": 0.81, "charge": -0.88, "hydrogen_bonds_accepted": 0}, {"atoms": "Ge2–Cl6", "group": "Cl", "length_ang": 2.162, "bond_order": 0.86, "charge": -0.34, "hydrogen_bonds_accepted": 0}]}], "barrier": {"at_25_C_kJ_per_mol": {"ωB97M-V": 28.6, "PBE0-D3(BJ)": 30.1, "r²SCAN-D4": 26.5, "LC-ωPBE-D3(BJ)": 31.8, "CCSD(T)": 35.6, "ωB97M-V in C-PCM": 29.1}, "range_over_the_methods_kJ_per_mol": 9.1, "that_range_as_percent_of_ωB97M-V's_barrier": 32, "by_ωB97M-V_it_runs": "from the separate reactants to saddle 2", "its_parts_by_ωB97M-V_kJ_per_mol": {"energy_in_a_vacuum": -77.6, "the_continuum": 49.3, "zero_point_energy": 4.5, "thermal_enthalpy": -0.5, "minus_T_times_entropy": 53.0}, "the_same_rise_by_the_structures'_B3LYP-D4_kJ_per_mol": 21.4, "the_same_rise_in_repeats_kJ_per_mol": {"ωB97M-V/def2-QZVPPD": 32.2, "ωB97M-V by Psi4": 28.4}}, "rates": [{"celsius": 25, "barrier_by_ωB97M-V_kJ_per_mol": 28.6, "log10_of_the_rate_per_second_with_1_mol_per_L_of_etchant_with_its_parts_together": {"ωB97M-V": 7.8, "PBE0-D3(BJ)": 7.5, "r²SCAN-D4": 8.1, "LC-ωPBE-D3(BJ)": 7.2, "CCSD(T)": 6.6, "ωB97M-V in C-PCM": 7.7}}, {"celsius": 80, "barrier_by_ωB97M-V_kJ_per_mol": 38.9, "log10_of_the_rate_per_second_with_1_mol_per_L_of_etchant_with_its_parts_together": {"ωB97M-V": 7.1, "PBE0-D3(BJ)": 6.9, "r²SCAN-D4": 7.4, "LC-ωPBE-D3(BJ)": 6.6, "CCSD(T)": 6.1, "ωB97M-V in C-PCM": 7.0}}], "net_reaction": {"about": "That bond's reaction with the neutral reagent, between separate molecules in the continuum with no explicit water, each at 1 mol/L but for water, which is pure. Against eight measured equilibria, ωB97M-V's net reactions are 28 kJ/mol (109%) too favourable for the four in which HF replaces a borate's OH, and 6 (47%) off on average for the rest. Against the NBS tables (Wagman et al., J. Phys. Chem. Ref. Data 11, Suppl. 2, 1982), ωB97M-V in SMD hydrates a lone HF 14 kJ/mol (43%) too weakly, and a water 4 kJ/mol (16%) too strongly, which by itself makes the side with HF too high.", "smiles": "Cl + [OH][Ge]([OH])([OH])[F] >> F + [OH][Ge]([OH])([OH])[Cl]", "free_energy_at_25_C_kJ_per_mol": {"ωB97M-V": -4.4, "PBE0-D3(BJ)": -10.8, "r²SCAN-D4": -3.9, "LC-ωPBE-D3(BJ)": -3.2, "CCSD(T)": -6.5, "ωB97M-V in C-PCM": -2.9}, "energy_without_thermal_terms_by_ωB97M-V_kJ_per_mol": -11.5}, "starts_in_the_search": 9993, "series": ["Ge(OH)₃ bound to a bridge or a halogen, in which what changes is the group that leaves", "Ge(OH)₃–F with each etchant"], "structures_ang": {"the separate cluster": ["O -1.781 -0.289 -0.417", "Ge -0.062 -0.138 -0.096", "O 0.201 -1.161 1.311", "O 0.400 1.558 0.034", "F 0.855 -0.821 -1.442", "H -2.091 0.292 -1.131", "H 1.116 -1.128 1.640", "H 1.362 1.688 0.101"], "the reactants' complex": ["O 1.813 -1.751 -0.423", "Ge 1.808 -0.165 -1.168", "O 0.573 0.183 -2.365", "O 1.895 1.048 0.141", "F 3.313 -0.070 -2.060", "Cl -2.259 -0.664 -1.434", "O -0.574 -1.784 0.923", "O -2.112 1.645 0.661", "O -0.117 0.601 1.817", "H 0.985 -1.901 0.101", "H -0.340 -0.081 -2.066", "H 1.870 1.967 -0.180", "H -1.221 -1.576 0.201", "H -0.288 -0.380 1.598", "H -0.960 -2.502 1.449", "H -2.241 0.989 -0.071", "H -1.913 2.487 0.221", "H 0.691 0.849 1.272", "H -0.922 1.104 1.382"], "saddle 1": ["O 2.405 -1.576 1.809", "Ge 0.756 -1.310 1.248", "O -0.173 0.090 1.809", "O 0.457 -1.676 -0.470", "F -0.110 -2.601 2.072", "Cl 2.313 1.226 0.342", "O 0.408 1.957 -2.010", "O -1.171 -0.013 -1.703", "O -2.529 0.537 0.388", "H -1.800 0.217 -0.918", "H 0.336 0.888 1.546", "H 1.264 -1.911 -0.961", "H 2.953 -0.823 1.511", "H -0.004 2.817 -1.825", "H -0.578 0.823 -1.864", "H 1.051 1.810 -1.272", "H -0.545 -0.705 -1.324", "H -1.805 0.356 1.030", "H -3.228 -0.105 0.593"], "intermediate 1": ["O 1.518 -1.516 2.431", "Ge 1.191 -0.554 0.957", "O 1.205 1.251 0.977", "O 0.708 -1.367 -0.593", "F -0.588 -0.505 1.437", "Cl 3.481 -0.624 0.315", "O -0.273 2.288 -1.103", "O -1.122 0.004 -1.840", "O -2.864 -0.452 -0.015", "H -1.919 -0.190 -1.223", "H 2.107 1.584 0.837", "H 1.490 -1.581 -1.129", "H 2.462 -1.735 2.491", "H -0.980 2.864 -0.770", "H -0.826 0.970 -1.605", "H 0.241 2.008 -0.305", "H -0.382 -0.579 -1.459", "H -2.145 -0.550 0.650", "H -3.303 -1.316 -0.053"], "saddle 2": ["O -0.628 -0.644 -1.641", "Ge 1.010 -1.068 -1.119", "O 2.252 -0.886 -2.378", "O 1.444 -0.859 0.608", "F 1.376 1.229 -1.029", "Cl 0.933 -3.280 -1.101", "O -1.972 0.462 0.506", "O -0.395 2.427 -0.040", "O -0.738 -1.066 2.327", "H -1.176 -0.273 -0.908", "H 2.437 0.061 -2.500", "H 1.699 0.068 0.757", "H 0.077 -1.113 1.777", "H -2.931 0.560 0.607", "H -1.073 1.724 0.247", "H -0.085 2.878 0.764", "H 0.477 1.869 -0.517", "H -1.648 -0.110 1.256", "H -1.057 -1.980 2.386"], "the products' complex": ["O 0.979 -0.921 1.884", "Ge 0.176 0.673 1.887", "O -1.574 0.573 1.707", "O 1.029 1.641 0.692", "F -2.341 -1.169 -0.146", "Cl 0.512 1.624 3.799", "O -0.652 -0.932 -1.782", "O 1.482 -2.014 -0.608", "O -0.175 1.757 -1.754", "H 0.573 -1.560 2.494", "H -1.858 -0.092 1.027", "H 0.564 1.690 -0.184", "H 1.384 -1.645 0.300", "H 0.182 -1.334 -1.401", "H -1.572 -1.073 -0.908", "H -0.975 2.306 -1.785", "H 2.335 -1.680 -0.927", "H 0.407 2.114 -2.445", "H -0.474 0.039 -1.851"]}, "run_times": ["search by a learned potential (OrbMol-v2) plus a model of solvation, 2 runs (11 to 19 atoms): 124 to 956 s each on 16 vCPUs (AMD EPYC).", "convergence of saddles, with the descents to their ends, by B3LYP-D4 in C-PCM water, in PySCF, 2 runs (19 atoms): 378 to 453 s each on 8 vCPUs (AMD EPYC).", "relaxation of the lowest candidates by B3LYP-D4 in C-PCM water, in PySCF, 3 runs (19 atoms): 245 to 329 s each on 8 vCPUs (AMD EPYC).", "vibrations by B3LYP-D4 in C-PCM water, in PySCF, 5 runs (19 atoms): 333 to 400 s each on 16 vCPUs (AMD EPYC, Intel Xeon).", "search by a learned potential (OrbMol-v2) plus a model of solvation, 4 runs (2 to 8 atoms): 9 to 186 s each on 4 vCPUs (AMD EPYC).", "relaxation of the lowest candidates by B3LYP-D4 in C-PCM water, in PySCF, 5 runs (2 to 11 atoms): 12 to 324 s each on 4 vCPUs (AMD EPYC).", "vibrations by B3LYP-D4 in C-PCM water, in PySCF, 5 runs (2 to 11 atoms): 7 to 170 s each on 4 vCPUs (AMD EPYC).", "def2-TZVPD single points in PySCF, in four functionals in SMD water, and in ωB97M-V also in C-PCM and a vacuum, 10 runs (2 to 19 atoms): 9 to 612 s each on 4 vCPUs (AMD EPYC, Intel Xeon).", "ωB97M-V/def2-QZVPPD single point in SMD water, in PySCF, 5 runs (19 atoms): 176 to 209 s each on 8 vCPUs (AMD EPYC, Intel Xeon).", "ωB97M-V/def2-QZVPPD single point in SMD water, in PySCF, 2 runs (8 to 11 atoms): 63 to 77 s each on 4 vCPUs (Intel Xeon)."]}